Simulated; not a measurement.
{"formula": "Rb2YInCl6", "space_group": "P2_1/c", "property": "relaxed structure and formation energy", "method": {"name": "r²SCAN+rVV10", "program": "dft"}, "notes": ["A learned potential took the relaxation's first steps, and DFT finished it. No distortion of lower symmetry was looked for, except any that an order of spins or orbitals brings, so the crystal may be unstable against one.", "The hull is built from a list of measured and predicted phases of these elements, in the same method. Most of those were relaxed by a learned potential and then loosely by DFT, which in a few left the potential's cell as it was.", "In our tests the cohesive energies of 22 transition metals missed by 0.4 eV per atom on average, and a compound carries its elements' errors in proportion.", "A label such as Cl1 counts that element's sites, in the structure's order.", "The gap of a halide in r²SCAN+rVV10 is typically 25 to 35% too narrow, by our tests."], "structure": {"cell": {"a": 7.343, "b": 8.146, "c": 12.68, "beta": 122.44}, "sites": [["Rb", "4e", 0.2883, 0.084, 0.7509], ["Y", "2a", 0, 0, 0], ["In", "2d", 0.5, 0, 0.5], ["Cl", "4e", 0.1128, 0.044, 0.2329], ["Cl", "4e", 0.2216, 0.7223, 0.0623], ["Cl", "4e", 0.344, 0.1672, 0.0467]], "relaxed_in": "r²SCAN+rVV10", "before_relaxation": {"source": "a calculated one from the Alexandria database", "space_group": "P2_1/c", "cell": {"a": 7.707, "b": 8.142, "c": 13.414, "beta": 124.45}, "sites": [["Rb", "4e", 0.2763, 0.069, 0.7522], ["Y", "2a", 0, 0, 0], ["In", "2d", 0.5, 0, 0.5], ["Cl", "4e", 0.1176, 0.0406, 0.2269], ["Cl", "4e", 0.2331, 0.728, 0.0622], ["Cl", "4e", 0.3292, 0.1789, 0.05]]}}, "values": {"formation_energy_eV_per_atom": -2.228, "energy_above_hull_meV_per_atom": 35, "cohesive_energy_eV_per_atom": 3.88, "band_gap_eV": 3.69, "gap_is_direct": true, "least_direct_gap_eV": 3.69, "density_g_per_cm3": 3.05, "volume_Å3_per_atom": 32.01, "magnetic_order": "none", "dimensions_of_bonding": 3, "is_polar": false, "nearest_neighbours_Å": {"Y–Cl": 2.63, "In–Cl": 3.06, "Rb–Cl": 3.23}, "neighbours": {"Rb": "8 Cl at 3.23 to 3.89 Å [1 more Cl at 4.42 Å]", "Y": "6 Cl (2 at 2.63, 2 at 2.64 and 2 at 2.65 Å) [YCl₆ octahedron]", "In": "6 Cl (2 at 3.06, 2 at 3.12 and 2 at 3.13 Å) [InCl₆ octahedron, angles 84 to 96°]", "Cl1": "1 Y at 2.63 Å, 1 In at 3.06 Å and 2 Rb at 3.23 and 3.25 Å", "Cl2": "1 Y at 2.65 Å, 1 In at 3.13 Å and 3 Rb (1 at 3.31, 1 at 3.45 and 1 at 3.89 Å)", "Cl3": "1 Y at 2.64 Å, 1 In at 3.12 Å and 3 Rb (1 at 3.26, 1 at 3.48 and 1 at 3.61 Å)"}, "lowest_mixture_of_other_formulas": [{"formula": "Rb2YCl5", "space_group": "Pnma", "share_of_atoms": 0.8, "formation_energy_eV_per_atom": -2.575, "structure_is_from": "Alexandria"}, {"formula": "In7Cl9", "space_group": "Pa-3", "share_of_atoms": 0.178, "formation_energy_eV_per_atom": -1.137, "structure_is_from": "the Materials Project"}, {"formula": "In", "share_of_atoms": 0.022}], "energy_above_that_mixture_meV_per_atom": 35}, "notes_on_the_results": {"notes": ["Through its 6 Cl, Y shares corners with 6 In. Through its 6 Cl, In shares corners with 6 Y. That count leaves out Rb.", "The formation energy is relative to bcc Rb, hcp Y (ferromagnetic in r²SCAN+rVV10, unlike the real metal; the moments lower that metal by about 40 meV per Y atom), fcc In and Cl₂ molecules.", "Another structure of this formula, one from the Materials Project in space group Fm-3m, lies 65 meV per atom above the crystal.", "No moments survive from a start with parallel spins.", "The band gap is direct, at the zone-boundary point k = (0.5, 0, 0). The valence bands are as high at the zone-boundary point k = (0, 0.5, 0.5), to within 0.01 eV. Here k is in the reciprocal axes of the conventional cell."], "on_the_method": {"known_error": "On compounds with a large volume per atom in our tests, it missed measured formation enthalpies by 0.06 eV per atom and volumes by 1.7% on average. Its competing phases and elements may have used any of our builds. Put on one zero, their energies agreed within 0.13 meV per atom in nine of ten, but about one magnetic run in fifty ended in another state."}}, "run_times": {"relaxation_and_ground_state": ["The learned potential PET-MAD, first guess at the structure, which DFT may not use (20 atoms): 25 s on 4 vCPUs (AMD EPYC).", "r²SCAN+rVV10 single point (20 atoms, 18 k-points, spin-polarised): 8 s on 16 vCPUs (AMD EPYC).", "r²SCAN+rVV10 relaxation, 2 runs (20 atoms): 9 s (60 k-points, 2 steps) and 10 s (18 k-points, 6 steps) on 16 vCPUs (AMD EPYC).", "r²SCAN+rVV10 single point with band energies, 2 runs (20 atoms, 18 k-points): 8 s (bands at 34 k-points) and 11 s (bands at 69 k-points) on 16 vCPUs (AMD EPYC).", "Together these used 14 vCPU-minutes."]}}